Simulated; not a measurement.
{"formula": "CsKThBr6", "space_group": "P-31c", "property": "electric field gradients and quadrupole couplings", "method": {"name": "r²SCAN+rVV10", "program": "dft", "known_error": "In our tests on 74 crystals, 83 quadrupole couplings of various elements lay typically 10% from the measured ones, and within 25% four times in five, though small ones can be far off."}, "notes": ["The gradients are for atoms at rest. Vzz is the tensor's principal value of largest size. A coupling is the size of eQVzz/h, for the isotope's tabulated quadrupole moment Q (Stone, IAEA, INDC(NDS)-0833, 2021).", "Spin–orbit coupling is left out, which can move the gradients at and beside Th. In our tests it moved some heavy elements' by next to nothing, and Bi's in Bi₂Se₃ by over half.", "We haven't compared a gradient at Th with measurement, so the known error doesn't cover it.", "The remaining notes are on the crystal's structure and ground state.", "The gap of a halide in r²SCAN+rVV10 is typically 25 to 35% too narrow, by our tests.", "With spin–orbit coupling a gap in r²SCAN+rVV10 is usually too narrow, so it needn't be nearer the real one than the gap without."], "values": {"sites": {"Cs": {"Vzz_1e21_V_per_m2": 2.89, "asymmetry": 0.0, "isotope": "133Cs", "quadrupole_coupling_size_MHz": 0.239, "highest_NQR_line_MHz": 0.051}, "K": {"Vzz_1e21_V_per_m2": 0.57, "asymmetry": 0.0, "isotope": "39K", "quadrupole_coupling_size_MHz": 0.83, "highest_NQR_line_MHz": 0.415}, "Th": {"Vzz_1e21_V_per_m2": -0.25, "asymmetry": 0.0, "isotope": "229Th", "quadrupole_coupling_size_MHz": 18.8, "highest_NQR_line_MHz": 5.63}, "Br": {"Vzz_1e21_V_per_m2": 7.09, "asymmetry": 0.25, "Vzz_axis": "towards a neighbouring Th", "isotope": "79Br", "quadrupole_coupling_size_MHz": 52.9, "highest_NQR_line_MHz": 26.7}}}, "structure": {"cell": {"a": 8.177, "c": 13.627}, "sites": [["Cs", "2b", 0, 0, 0], ["K", "2c", "1/3", "2/3", 0.25], ["Th", "2d", "2/3", "1/3", 0.25], ["Br", "12i", 0.0382, 0.3953, 0.6293]], "relaxed_in": "r²SCAN+rVV10", "starting_structure": "a calculated one from the Alexandria database"}, "ground_state": {"method": "r²SCAN+rVV10", "program": "dft", "energy_above_hull_meV_per_atom": 58, "magnetic_order": "none"}, "notes_on_the_results": {"notes": ["By Löwdin's projections, Br's p orbital along the axis of Vzz holds 1.72 electrons, and the two across it 1.85 each on average. These counts move charge from anions to cations, so they compare only between sites with like neighbours, and to about 0.03 electron. In our tests an imbalance of under 0.2 electron followed the gradient poorly."]}, "run_times": {"this_property": ["r²SCAN+rVV10 single point with electric field gradients (18 atoms, 75 k-points): 17 s on 16 vCPUs (Intel Xeon).", "r²SCAN+rVV10 single point (18 atoms, 75 k-points): 18 s on 16 vCPUs (Intel Xeon).", "Together these used 9.3 vCPU-minutes."]}}